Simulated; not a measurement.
{"formula": "Sr2FeSbO6", "space_group": "I4/m", "property": "effective masses", "method": {"name": "r²SCAN+U without spin–orbit coupling or phonons, as the bare bands' conductivity masses, averaged over each edge's carriers at 300 K", "program": "The DFT code and BoltzTraP2 26.3.1", "known_error": "We have no test on magnets, whose masses depend strongly on the functional and the U."}, "notes": ["A carrier's mass is the harmonic mean over directions.", "The distance to the next band is the least at one k-point, among the states within 0.1 eV of the edge.", "The moments are held in their order, which a real crystal may have lost at 300 K. Another order, even of nearly the same energy, can halve or double a heavy mass.", "Values are capped at 50 mₑ. A heavier mass is only rough, and the interpolation's noise can make it far too light.", "These masses can depend strongly on the U, and with the same U two codes differed by a quarter in one of our tests. Real carriers in such a crystal may hop as small polarons, which are left out.", "The remaining notes are on the crystal's structure and ground state.", "In our tests on oxides, the gap in r²SCAN with a U missed measured ones by 0.5 eV on average, and was about as often too wide as too narrow.", "r²SCAN+U can choose the wrong magnetic order, or give one to a crystal that really has none."], "structure": {"cell": {"a": 5.582, "c": 8.003}, "sites": [["Sr", "4d", 0, 0.5, 0.25], ["Fe", "2a", 0, 0, 0], ["Sb", "2b", 0, 0, 0.5], ["O", "4e", 0, 0, 0.2524], ["O", "8h", 0.2152, 0.2891, 0]], "relaxed_in": "r²SCAN+U (U = 2.5 eV on Fe)", "starting_structure": "a calculated one from the Open Quantum Materials Database"}, "values": {"electron_mass_mₑ": 1.8, "electron_masses_by_direction_mₑ": {"in the ab plane": 1.4, "along c": 3.8}, "electron_density_of_states_mass_mₑ": 1.6, "effective_density_of_conduction_states_at_300_K_per_cm3": 5.1e+19, "distance_to_the_next_conduction_band_of_its_spin_eV": 0.13, "hole_mass_mₑ": 1.0, "hole_masses_by_direction_mₑ": {"in the ab plane": 0.69, "along c": "over 50"}, "hole_density_of_states_mass_mₑ": 2.3, "effective_density_of_valence_states_at_300_K_per_cm3": 9e+19, "distance_to_the_next_valence_band_of_its_spin_eV": 0.16}, "ground_state": {"method": "r²SCAN+U", "program": "dft", "energy_above_hull_meV_per_atom": 0, "magnetic_order": "antiferromagnetic"}, "notes_on_the_results": {"notes": ["Holes: 0.69 mₑ in the ab plane and 1400 along c, with a harmonic mean of 1.04. Their density-of-states mass, with all bands and valleys, is 2.34 mₑ. At the edge's own wavevector, the next band of its spin lies 0.45 eV lower. Among the states within 0.1 eV of the edge, that vertical distance falls to about 0.16 eV.", "The magnetic cell is twice as large as the crystal's primitive cell. That folds the bands, so the next band can be the same one, brought from another wavevector."]}, "run_times": {"this_property": ["r²SCAN+U single point with band energies, 5 runs (20 atoms, 150 k-points, spin-polarised): from 16 s (bands at 40 k-points) to 39 s (bands at 320 k-points) on 16 vCPUs, summing to 2.5 min.", "BoltzTraP2, band interpolation and Boltzmann transport (20 atoms, 14 bands, 463 irreducible k-points): 8 s on 4 vCPUs (AMD EPYC).", "Together these used 41 vCPU-minutes."]}}